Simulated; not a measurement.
{"formula": "Cs3Li2PbF9", "space_group": "P-3m1", "property": "effective masses", "method": {"name": "r²SCAN without spin–orbit coupling or phonons, as the bare bands' conductivity masses, averaged over each edge's carriers at 300 K", "program": "The DFT code and BoltzTraP2 26.3.1", "known_error": "We have no test on bands as narrow as its holes', whose masses depend strongly on the functional, and whose real carriers often hop as small polarons, while in our tests the electrons' masses of 12 semiconductors were 8% off HSE06's."}, "notes": ["A carrier's mass is the harmonic mean over directions.", "The distance to the next band is the least at one k-point, among the states within 0.1 eV of the edge.", "Spin–orbit coupling on its heavy atoms can change the masses markedly.", "Values are capped at 50 mₑ. A heavier mass is only rough, and the interpolation's noise can make it far too light.", "The remaining notes are on the crystal's structure and ground state.", "The gap of a halide in r²SCAN is typically 25 to 35% too narrow, by our tests."], "structure": {"cell": {"a": 6.194, "c": 8.121}, "sites": [["Cs", "1a", 0, 0, 0], ["Cs", "2d", "1/3", "2/3", 0.3131], ["Li", "2d", "1/3", "2/3", 0.9282], ["Pb", "1b", 0, 0, 0.5], ["F", "3e", 0.5, 0, 0], ["F", "6i", 0.1575, 0.8425, 0.6487]], "relaxed_in": "r²SCAN", "starting_structure": "a calculated one from the Alexandria database"}, "values": {"electron_mass_mₑ": 1.6, "electron_masses_by_direction_mₑ": {"in the ab plane": 1.3, "along c": 2.9}, "electron_density_of_states_mass_mₑ": 1.5, "effective_density_of_conduction_states_at_300_K_per_cm3": 4.6e+19, "conduction_bottom_at": "Γ", "distance_to_the_next_conduction_band_eV": 4.59, "hole_mass_mₑ": 5.5, "hole_masses_by_direction_mₑ": {"in the ab plane": 3.6, "along c": "over 50"}, "hole_density_of_states_mass_mₑ": 11, "effective_density_of_valence_states_at_300_K_per_cm3": 8.9e+20, "valence_top_at": "A", "distance_to_the_next_valence_band_eV": 0.0}, "ground_state": {"method": "r²SCAN", "program": "dft", "energy_above_hull_meV_per_atom": 45, "magnetic_order": "none"}, "notes_on_the_results": {"notes": ["The valence band comes within 0.02 eV of its top at Γ too.", "Holes, whose edge lies at A: 3.64 mₑ in the ab plane and 5300 along c, with a harmonic mean of 5.46. Their band comes within 0.02 eV of that edge at Γ, where the gap counts as direct. Their density-of-states mass, with all bands and valleys, is 10.8 mₑ. Two bands meet at the edge, to within 5 meV."]}, "run_times": {"this_property": ["r²SCAN single point with band energies, 2 runs (15 atoms, 36 k-points): 9 s (bands at 1 k-point) and 15 s (bands at 31 k-points) on 4 vCPUs (Intel Xeon).", "r²SCAN single point with band energies, 4 runs (15 atoms, 36 k-points): from 11 s (bands at 92 k-points) to 23 s (bands at 130 k-points) on 16 vCPUs (Intel Xeon), summing to 70 s.", "BoltzTraP2, band interpolation and Boltzmann transport (15 atoms, 7 bands, 229 irreducible k-points): 7 s on 4 vCPUs (AMD EPYC).", "Together these used 21 vCPU-minutes."]}}